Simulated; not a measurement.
{"formula": "PbCrTcO6", "space_group": "P312", "property": "magnetic ground state among collinear orders", "method": {"name": "r²SCAN", "program": "dft", "known_error": "On insulators without a U in our tests, it told rightly whether a magnet has a net moment or is an antiferromagnet in 124 of 135, missed measured ordered moments by 0.4 μB on average, and gave an order to 9 of 22 that really have none. Its competing phases and elements may have used any of our builds. Put on one zero, their energies agreed within 0.13 meV per atom in nine of ten, but about one magnetic run in fifty ended in another state."}, "notes": ["The moments are spins alone, and a site's is that within a sphere whose radius is about 0.4 of its atom's shortest bond. That holds only a third to three quarters of a 4d or 5d ion's spin.", "The values with spin–orbit coupling rest on a further run, with no atom moved and the spins started along c. All the others leave it out."], "caution": "Some of these results are doubtful; see the notes after them.", "values": {"magnetic_order": "ferromagnetic", "kind_of_order_is_decided_in_this_method": true, "net_moment_μB_per_formula_unit": 3.0, "magnetisation_T": 0.3, "site_moments_μB": {"Cr": 2.06, "Tc": 0.42}, "with_spin_orbit": {"sizes_of_spin_moments_μB": {"Cr": 2.06, "Tc": 0.42}, "net_spin_moment_μB_per_formula_unit": 3.0}, "without_it_on_the_same_k_points": {"sizes_of_spin_moments_μB": {"Cr": 2.06, "Tc": 0.42}, "net_spin_moment_μB_per_formula_unit": 3.0}, "list_of_orders": [{"order": "parallel spins", "energy_meV_per_magnetic_atom": 0}, {"order": "spins opposed in none of the Cr–Tc pairs at 2.96 Å, none of the Cr–Cr pairs at 5.12 Å and all at 5.18 Å", "energy_meV_per_magnetic_atom": 1.3}, {"order": "spins opposed in none of the Cr–Tc pairs at 2.96 Å, 1/3 of the Cr–Cr pairs at 5.12 Å and none at 5.18 Å (0.4 μB on only half of the Tc)", "energy_meV_per_magnetic_atom": 4.7}]}, "structure": {"cell": {"a": 5.123, "c": 5.176}, "sites": [["Pb", "1a", 0, 0, 0], ["Cr", "1d", "1/3", "2/3", 0.5], ["Tc", "1f", "2/3", "1/3", 0.5], ["O", "6l", 0.3876, 0.0053, 0.7034]], "relaxed_in": "r²SCAN", "starting_structure": "a calculated one from the Alexandria database"}, "ground_state": {"method": "r²SCAN", "program": "dft", "energy_above_hull_meV_per_atom": 79}, "notes_on_the_results": {"notes": ["By their coarse meshes of k-points, the list's energies can be several meV off.", "This is the lowest state found from 17 collinear starts. The list's distances and energies, per Cr or Tc atom, are from rougher runs with fewer k-points, on the structure relaxed from parallel spins. With the full k-points, and relaxed only where that promised a gain, the best other state lies 1.5 meV per Cr or Tc atom higher. The list leaves out further states, from +4.9 up.", "Without a U, the gap in r²SCAN of a compound with moments on an open d shell can be several times too narrow."]}}